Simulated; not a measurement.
{"formula": "SnSbSe3", "space_group": "R3m", "property": "orbital make-up of the electronic states", "method": {"name": "r²SCAN+rVV10, with Löwdin's projections of the states", "program": "our DFT code", "known_error": "In our tests on 61 crystals, our DFT code and VASP agreed within 0.05 eV on a centre and 1 point on a share nine times in ten, but another choice of orbitals often changes a share by 10 to 60% of itself, and typically moves a centre by 0.1 eV, or by 0.3 for an early metal's d and 0.7 for a metal's p."}, "notes": ["Our DFT code projects the states on free atoms' orbitals, made orthogonal by Löwdin's method, and our own script averages over energy, so counts and shares are approximate.", "A shell's centre is the mean energy of the middle 80% of its filled states, over all its element's atoms, and its marks are the means around their 10% and 90% points. Its count includes its share of the bonds, so a formally empty shell has one too.", "Energies are from the Fermi level, and states are counted down to −17 eV. A shell may have gaps between its marks, so its centre is a mean and needn't be a level. Weight in a distant band can pull a mark far out, and the centre too.", "Densities of states are of both spins, and are converged to about 5%, except beside narrow peaks and in dips. Those at the Fermi level are averaged over about 0.1 eV, so beside a steep edge they take in its tail.", "The rest of the states lies in shells that aren't named, such as most elements' outer s, or in no orbital, as between the atoms.", "These states are calculated without spin–orbit coupling, which would split Sb 5p, Se 4p and Sn 5p."], "structure": {"cell": {"a": 3.988, "c": 28.728}, "sites": [["Sn", "3a", 0, 0, 0], ["Sb", "3a", 0, 0, 0.2025], ["Se", "3a", 0, 0, 0.3855], ["Se", "3a", 0, 0, 0.6004], ["Se", "3a", 0, 0, 0.8142]], "relaxed_in": "r²SCAN+rVV10", "starting_structure": "a calculated one, made by putting other elements into a structure from the Materials Project or the Crystallography Open Database and relaxing it with the learned potential PET-OMat"}, "values": {"filled_shells": {"Sn 5s": {"electrons_per_atom": 1.6, "centre_eV": -6.57, "lower_mark_eV": -10.7, "upper_mark_eV": -0.6}, "Sn 5p": {"electrons_per_atom": 1.9, "centre_eV": null, "lower_mark_eV": null, "upper_mark_eV": -1.9}, "Sb 5s": {"electrons_per_atom": 1.9, "centre_eV": -8.8, "lower_mark_eV": -12.8, "upper_mark_eV": -1.5}, "Sb 5p": {"electrons_per_atom": 2.5, "centre_eV": null, "lower_mark_eV": null, "upper_mark_eV": -2.1}, "Se 4p": {"electrons_per_atom": 4.4, "centre_eV": -3.16, "lower_mark_eV": -6.4, "upper_mark_eV": -1.1}}, "states_at_the_fermi_level_per_eV_per_atom": 0.57, "mean_states_per_eV_per_atom_in_ranges_from_the_fermi_level": {"−1.5 to 0 eV": 0.35, "−0.3 to 0 eV": 0.51, "0 to 0.3 eV": 0.5, "0 to 1.5 eV": 0.16}, "shares_at_the_fermi_level_percent": {"Se 4p": 60, "Sn 5s": 21, "Sb 5p": 6, "Sb 5s": 5, "Sn 5p": 4, "the rest": 4}, "states_at_the_fermi_level_per_eV_per_atom_of_its_element": {"Sn 5s": 0.6, "Sn 5p": 0.11, "Sb 5s": 0.14, "Sb 5p": 0.17, "Se 4p": 0.57}}, "ground_state": {"method": "r²SCAN+rVV10", "program": "our DFT code", "energy_above_hull_meV_per_atom": 49, "magnetic_order": "none"}, "notes_on_the_results": {"notes": ["Part of Sn 5p lies far down, among the s bands, which pull its lower mark down to −13.6 eV, and can pull its centre too, which comes out at −5.03 eV, so neither is given as a value.", "Part of Sb 5p lies far down, among the s bands, which pull its lower mark down to −11.6 eV, and can pull its centre too, which comes out at −4.65 eV, so neither is given as a value.", "Within 1.5 eV of the Fermi level the density of states, per eV and atom and averaged over about 0.1 eV, is highest (0.58) at −0.05 eV. It stays above half of that from −0.42 to +0.33 eV. Unaveraged, it is under 0.002, as in a gap or a very light band, from about +0.68 to +1.03 eV."]}, "run_times": {"this_property": ["Our DFT code, r²SCAN+rVV10 single point with density of states (5 atoms, 10×10×10 k-mesh, 19×19×19 k-mesh for the density of states): 48 s on 16 vCPUs (Intel Xeon)."]}}